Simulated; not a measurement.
{"formula": "Sr3Rh3Si2", "space_group": "Pnma", "property": "Bader charges", "method": {"name": "r²SCAN, with Bader's analysis of the density", "program": "our DFT code", "known_error": "In our tests on over 100 crystals, our DFT code's and VASP's mean charges of an element differed by 0.01 e in the median, and by about 0.3 e at most, in perchlorates, where our DFT code's match a calculation with all the electrons."}, "notes": ["Sites are numbered by element in the order of the structure's list, and are given only where an element's atoms differ by 0.05 e or more.", "A Bader charge is not an oxidation state: in a salt it's usually smaller, and in an alloy it also counts how the atoms share the space.", "Our own script averages the atoms' charges, and gives any maximum of the density on a bond between two like atoms of a non-metal or metalloid to those atoms.", "Electrons between the atoms, as in an electride, count as an atom's unless the density has a maximum there."], "values": {"mean_charges_e": {"Sr": 1.3, "Rh": -1.35, "Si": 0.08}, "charges_of_unlike_sites_e": {"Sr1": 1.25, "Sr2": 1.32, "Rh1": -1.58, "Rh2": -1.23}, "mean_basin_volumes_Å3": {"Sr": 19.3, "Rh": 27.8, "Si": 18.0}}, "structure": {"cell": {"a": 7.997, "b": 14.583, "c": 6.077}, "sites": [["Sr", "4c", 0.1677, 0.25, 0.096], ["Sr", "8d", 0.0197, 0.1096, 0.6351], ["Rh", "4c", 0.3243, 0.25, 0.5184], ["Rh", "8d", 0.1501, 0.0389, 0.1148], ["Si", "8d", 0.1354, 0.5908, 0.8737]], "relaxed_in": "r²SCAN", "starting_structure": "a calculated one from the Alexandria database"}, "ground_state": {"method": "r²SCAN", "program": "our DFT code", "energy_above_hull_meV_per_atom": 47, "magnetic_order": "none"}, "run_times": {"this_property": ["Our DFT code, r²SCAN single point with Bader charges (32 atoms, 140 k-points): 75 s on 16 vCPUs (Intel Xeon)."]}}